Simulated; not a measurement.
{"formula": "Mo5Cr", "space_group": "Cmmm", "property": "magnetocrystalline anisotropy and orbital moments", "method": {"name": "r²SCAN with spin–orbit coupling, in the projected form, by second variation, summed by tetrahedra", "program": "dft", "known_error": "On 20 ferromagnetic metals in our tests, given their measured structures and orders, it had the measured easy direction for 16 and the anisotropy constant within a factor of two for 10, but another order can reverse its sign. r²SCAN has no unique form for spins that can tilt. On 60 random magnets with small cells, in the DFT code but with smearing, older PAW data and coarser k-meshes, the spin–orbit part in its multicollinear form, which we trust less, differed from the projected form's by a median of 21%, and had the other sign for 6. In the projected form, second variation came within 10% of self-consistent runs for 56 of the 58 of those that had both."}, "notes": ["The anisotropy is for 0 K, and includes the dipolar energy. We haven't tested the orbital moments against measurements.", "An element's sites are numbered as they come in the structure.", "The remaining notes are on the crystal's structure and ground state.", "r²SCAN puts the magnetic metals Cr, Fe and Co too low in energy beside many of their compounds, so one that has been made can seem unstable, most of all where that element is among its competing phases.", "r²SCAN can give a metal moments that are too large, or that the real one lacks, and can choose the wrong order."], "values": {"anisotropy_constant_MJ_per_m3": 0.031, "anisotropy_energy_meV_per_magnetic_atom": 0.017, "easy_axis": "b", "hard_axis": "c", "direction_is_clear_of_the_k_point_error": false, "orbital_moments_μB": {"spins along b": {"Mo1": -0.006, "Mo2": -0.003, "Mo3": -0.002}, "spins along a": {"Mo1": -0.003, "Mo2": -0.004, "Mo3": -0.002}}}, "structure": {"cell": {"a": 4.4, "b": 13.176, "c": 3.117}, "sites": [["Mo", "2a", 0, 0, 0], ["Mo", "4i", 0, 0.3357, 0], ["Mo", "4j", 0, 0.1648, 0.5], ["Cr", "2c", 0.5, 0, 0.5]], "relaxed_in": "r²SCAN", "starting_structure": "a calculated one from the Alexandria database"}, "ground_state": {"method": "r²SCAN", "program": "dft", "energy_above_hull_meV_per_atom": 85, "magnetic_order": "ferromagnetic"}, "notes_on_the_results": {"notes": ["Spin–orbit coupling is added to the collinear state by second variation. In r²SCAN the spin moments within atomic spheres are Mo1 −0.42, Mo2 −0.31, Mo3 0.18, Cr 1.13 μB. The magnetic atoms are taken to be those of Cr.", "The easiest direction comes out as b. Spins along a cost 0.0172 meV per magnetic atom more, and along c, the hardest, 0.0907. The barrier between the first two is K = 0.031 MJ/m³, to within about 0.042 from the k-points and how they are summed. K is too near its error, so which direction is easier isn't settled.", "In meV per magnetic atom, the energy along a less that along b is made of +0.0096 from spin–orbit coupling in second variation with smearing, +0.0072 from removing the smearing and +0.0004 from the dipolar fields between the atoms (without a sample's shape). Half the change in each element's spin–orbit energy is Mo +0.0066, Cr −0.0018. That splits what two elements cause together equally between them, and would add up to the first part if second order were exact. Here the shares add up to +0.0048, which is far from it, so they are at best a rough guide to which element causes the anisotropy.", "Orbital moments are means over a site's atoms, projected on orthogonalised (Löwdin) atomic orbitals, in second variation, and positive where parallel to the atom's spin.", "The dipolar part is summed over the spin density of the run without spin–orbit coupling. It leaves out each atom's field on itself, taking an atom to be all the points that lie nearest to it. With touching spheres as the atoms, it would be +0.0003 meV per magnetic atom, in place of +0.0004.", "In its projected form, r²SCAN sees the spin density only along the direction that is being tested, so a tilt of the spins away from that direction has no exchange field.", "The finest k-mesh has 3,840 points. The directions' energies are summed on it by tetrahedra, which have no smearing but converge more slowly with the k-mesh. The density, the spin and orbital moments and the elements' shares have a Gaussian smearing of 0.1 eV. The PAW data and the cutoff, of 528 eV, are the defaults of the DFT code."]}, "run_times": {"this_property": ["r²SCAN single point (6 atoms, 480 k-points, spin-polarised): 55 s on 4 vCPUs (Intel Xeon).", "NumPy and SciPy, dipolar sum over the spin density: 5 s on 4 vCPUs (Intel Xeon).", "r²SCAN single point with force-theorem magnetic anisotropy, continued from the converged state (6 atoms, 480 k-points, 3,840-point k-mesh for the non-self-consistent bands, spin-polarised): 5.3 min on 4 vCPUs (Intel Xeon).", "Together these used 25 vCPU-minutes."]}}